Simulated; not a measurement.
{"material": "amorphous Sn₅₅Ga₂₉Al₁₆ oxide", "nominal_atomic_percent": {"Al": 5.77, "Ga": 10.45, "O": 63.96, "Sn": 19.82}, "how_its_cells_were_made": "The learned potential PET-MAD-S 1.6 cooled 6 melts of about 99 atoms (starting temperature 3100 to 3800 K) at 69 to 85 K/ps, with its pressure corrected to DFT's, to 45% of their starting temperature, and then to 300 K in a few ps. VASP, in r²SCAN+rVV10 without spin, then relaxed each glass's atoms and volume at 0 K. Springs kept the hot anions from pairing. So fast a quench leaves more disorder than a real glass has, and the composition may really crystallise or unmix.", "cell": "Number 1 of 6. One cell's values scatter about the glass's.", "atoms_in_the_cell": {"Al": 6, "Ga": 10, "O": 64, "Sn": 20}, "structure": {"method": "A learned potential's quench, last relaxed in r²SCAN+rVV10 by our DFT code.", "cubic_cell_side_angstrom": 10.767, "positions_angstrom": {"Al": [[3.98, 10.28, 9.55], [5.44, 8.11, 7.51], [4.17, 9.06, 4.62], [6.44, 6.94, 2.95], [8.96, 8.44, 8.56], [1.91, 10.11, 2.74]], "Ga": [[0.94, 4.91, 0.16], [5.96, 2.09, 2.15], [0.54, 9.18, 5.24], [5.8, 4.76, 1.06], [6.87, 5.86, 8.92], [2.75, 6.93, 5.98], [5.99, 0.02, 6.88], [4.65, 1.11, 4.13], [9.57, 0.3, 6.67], [0.41, 4.9, 4.68]], "O": [[5.13, 7.0, 8.99], [5.41, 1.83, 7.44], [3.74, 10.29, 3.14], [4.41, 4.68, 5.91], [10.18, 2.1, 6.32], [7.12, 6.34, 4.61], [6.88, 9.08, 6.87], [0.29, 1.67, 9.0], [1.1, 5.48, 2.0], [2.43, 6.26, 7.68], [2.24, 5.87, 4.56], [10.67, 7.87, 9.04], [1.26, 3.31, 4.1], [3.41, 1.77, 5.41], [9.22, 7.41, 7.07], [7.97, 6.42, 1.99], [7.59, 3.11, 1.97], [1.94, 3.25, 0.58], [1.86, 2.94, 6.99], [2.36, 8.67, 4.34], [6.63, 6.69, 7.09], [7.09, 4.78, 10.52], [8.22, 6.94, 9.49], [6.27, 0.34, 2.64], [10.72, 10.04, 10.72], [4.83, 10.31, 0.24], [7.51, 1.67, 9.64], [5.51, 2.82, 0.53], [8.94, 3.58, 8.64], [1.98, 6.53, 10.46], [8.49, 9.85, 1.39], [3.25, 1.23, 9.54], [4.88, 9.76, 8.13], [7.71, 0.91, 6.73], [4.27, 7.95, 6.1], [0.6, 4.86, 9.05], [0.82, 10.68, 6.26], [6.11, 2.44, 4.06], [7.73, 8.58, 3.71], [1.87, 0.63, 1.34], [7.88, 9.26, 9.82], [9.47, 10.2, 8.27], [5.09, 8.12, 3.44], [7.72, 3.63, 5.85], [6.25, 7.92, 1.26], [9.54, 4.28, 3.71], [6.34, 4.34, 7.94], [0.19, 9.45, 3.34], [10.73, 4.91, 6.47], [4.12, 4.97, 0.18], [2.34, 9.56, 9.73], [2.05, 8.52, 1.7], [1.04, 7.74, 6.27], [9.38, 9.58, 5.42], [3.64, 3.93, 8.7], [5.1, 10.46, 5.28], [9.6, 1.67, 0.53], [9.92, 4.51, 0.64], [10.58, 6.65, 3.91], [5.57, 5.43, 2.65], [9.14, 1.17, 3.93], [3.99, 2.24, 2.64], [1.52, 0.83, 3.7], [10.16, 7.42, 0.99]], "Sn": [[5.29, 9.55, 1.93], [8.13, 2.84, 3.99], [8.89, 0.17, 10.23], [0.3, 6.5, 7.68], [3.51, 5.92, 9.3], [8.46, 3.23, 0.0], [8.15, 7.93, 0.58], [1.32, 1.69, 5.48], [3.88, 3.04, 6.89], [9.0, 10.09, 3.29], [7.36, 2.6, 7.76], [9.75, 5.71, 2.26], [2.03, 2.36, 2.47], [7.97, 7.95, 5.61], [0.97, 8.29, 10.7], [1.64, 7.12, 3.1], [3.77, 2.96, 10.44], [0.04, 3.3, 7.88], [1.35, 0.6, 10.18], [6.32, 5.08, 5.94]]}}, "density": {"method": "The volume that VASP's r²SCAN+rVV10 gave after the learned potential's quench.", "known_error": "It was 4% from the measured density (root mean square) in 45 oxide glasses and dense films.", "g_per_cm3": 5.66}, "thermal_conductivity": {"method": "Calculated by the harmonic theory of Allen and Feldman, in r²SCAN+rVV10 without spin, by our plane-wave PAW DFT code. That relaxed the cell's atoms again at its volume, to 0.003 eV/Å, and found its force constants by perturbation theory, at 500 eV and Γ. They were interpolated to 4×4×4 wavevectors, with the long-ranged forces of the Born charges. A mode's diffusivity sums its couplings to the others by the heat flux, and we gave that sum's delta function a Gaussian's standard deviation of 1.2 meV, which is four spacings of the lower half of the modes. The modes have Bose–Einstein statistics, and the structure is frozen at every temperature. Anharmonicity, the long free paths of sound waves, any electrons' heat and a film's interfaces are left out.", "known_error": "It usually reads low, and it failed its check on films. For about 55 bulk oxide glasses at room temperature, it gave a median 0.8 of the measured value, and 0.65 to 1.1 for eight in ten. About a quarter of those were measured as diffusivities, which we multiplied by our own heat capacities. For 19 oxide and nitride films the median was 0.8 too, but that range was 0.5 to 1.6, and it predicted the changes between one laboratory's films no better than assuming none. In–Zn and In–Ga–Zn oxides read 0.45 to 0.75, and no oxide of Hf or Zr could be checked. Other temperatures are nearly unchecked, and the cold values can be much lower still, as Si₃N₄'s was at 100 K.", "at_300_k_w_per_m_k": 0.802, "along_x_y_and_z_at_300_k_w_per_m_k": [0.711, 0.83, 0.864], "by_temperature_w_per_m_k": {"100 K": 0.409, "150 K": 0.557, "200 K": 0.665, "250 K": 0.744, "300 K": 0.802, "400 K": 0.873, "500 K": 0.914, "600 K": 0.938}}, "dielectric_response": {"method": "Perturbation theory in r²SCAN+rVV10 by our DFT code, on a shifted 2×2×2 mesh, with the ions' part from the harmonic modes at Γ. One soft mode can dominate that part in a cell.", "known_error": "These weren't themselves checked against measurements. In 356 oxide cells both constants were a median 2% above those of a method in VASP, whose static constant erred by about 25% against measured oxides. That one was 1.6 to 1.8 times too high for five of nine films with much La or Zr, and only 0.4 to 0.6 of the four highest measured constants, those of Nb₂O₅, SrTa₂O₆, LaLuO₃ and a bismuth borate.", "electronic_dielectric_constant": 3.81, "static_dielectric_constant": 13.9, "mean_born_charges_e": {"Al": 3.0, "Ga": 3.08, "O": -2.0, "Sn": 3.95}}, "run_times": ["r²SCAN+rVV10 relaxation, perturbation theory with a field and Allen–Feldman sums in our DFT code (100 atoms): 605 s on 16 vCPUs (AMD EPYC)."]}